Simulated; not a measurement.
{"formula": "SnGeO4", "space_group": "I4_1md", "property": "point defect", "of": {"defect": "N on O's site", "site": ["O", "8b", 0, 0.1944, 0.7327]}, "method": {"name": "HSE06 supercell at one k-point, with the atoms held where r²SCAN left them after a search in PBEsol, and corrected for its size", "program": "VASP 6.6.1, with our DFT code for the band gap and the permittivities, and pydefect 0.10.1 for the correction"}, "notes": ["Charges from +1 to −1 were calculated, in a supercell of 96 atoms whose images lie 11.0 Å apart. There, at one mean-value k-point, away from Γ, VASP relaxed nine defect structures with PBEsol, and then, with r²SCAN, the best at each charge that the defect held. A relaxation stops, often at its first step in the second functional, once it is predicted to gain under 4 meV more in the first or 8 meV in the second, and that gain is counted. One that runs out of steps may have up to 50 meV left. The size correction (after Kumagai and Oba) uses a static permittivity of 10.1 to 17.8 by axis. Of two sites it is on the one that is lowest at a charge of −1, by 0.49 eV in PBEsol. Its other charges were started only there, and on another site its levels may differ.", "VASP then ran HSE06 on three of the defect's structures and on the perfect cell, with the atoms held. Those are the states that were stable in r²SCAN or might become so, and the hybrid hasn't tested any other charge. The valence-band top is the perfect cell's highest level, moved by r²SCAN's step from its k-point to the true top, and the gap of 3.1 eV is HSE06's by our DFT code. These values leave out spin–orbit coupling, which hardly changes the ground state's gap.", "Only the nearest neighbours are listed, so longer bonds may be left out.", "The remaining notes are on the crystal's structure and ground state.", "The gap of an oxide of Zn, Cd, In or tetravalent Sn in r²SCAN is often half the real one."], "caution": "Some of these results are doubtful; see the notes after them.", "values": {"host_band_gap_eV": 3.06, "stable_charges": [0, -1], "transition_levels": [{"charges": "0/-1", "above_valence_band_eV": 2.21, "below_conduction_band_eV": 0.85}]}, "structure": {"cell": {"a": 6.506, "c": 6.074}, "sites": [["Sn", "4a", 0, 0, 0], ["Ge", "4a", 0, 0, 0.497], ["O", "8b", 0, 0.1902, 0.2671], ["O", "8b", 0, 0.1944, 0.7327]], "relaxed_in": "r²SCAN", "starting_structure": "a calculated one from the Alexandria database"}, "ground_state": {"method": "r²SCAN", "program": "our DFT code", "energy_above_hull_meV_per_atom": 50, "magnetic_order": "none"}, "notes_on_the_results": {"notes": ["As the Fermi level rises through the gap, the defect's charge goes from 0 to −1. (0/−1) lies 2.21 eV above the valence-band top and 0.85 eV below the conduction-band bottom. No positive state was found to be stable in the gap.", "Counting from the valence-band top, the study from r²SCAN's energies, in the same gap, has (+1/0) at 0.15 eV; (0/−1) at 2.28 eV.", "At a charge of −1, it has 2 Ge at 1.87 Å and 1 Sn at 2.01 Å, where O had 2 Ge at 1.91 to 1.99 Å and 1 Sn at 2.06 Å. At a charge of 0, with one unpaired electron and 82% of the atoms' spin on one N, it has 2 Ge at 1.98 Å and 1 Sn at 2.12 Å, where O had 2 Ge at 1.91 to 1.99 Å and 1 Sn at 2.06 Å.", "HSE06 often makes so wide a gap too narrow, by a few tenths of an eV or, in the widest, by over 2 eV, so levels may lie further from one edge or both than is given, and one just inside the true gap may be missed."], "on_the_method": {"known_error": "Only two deep acceptors' levels were checked, which were 0.06 and 0.13 eV deeper than measured."}}, "run_times": {"this_property": ["Our DFT code, r²SCAN single point (12 atoms, 4×4×4 k-mesh): 8 s on 4 vCPUs (AMD EPYC).", "Our DFT code, HSE06 single point (12 atoms, 4×4×4 k-mesh): 16 s on 16 vCPUs (AMD EPYC).", "Our DFT code, r²SCAN single point with band energies (12 atoms, 192 k-points, bands at 4 k-points): 11 s on 4 vCPUs (AMD EPYC).", "Our DFT code, r²SCAN DFPT Γ-point phonons, permittivity and Born charges with their ground state (12 atoms, 5×5×5 k-mesh, further k-points of its own for the field's response): 35 s on 16 vCPUs (AMD EPYC).", "pydefect, finite-size charge corrections, 11 runs: 2 s each on 4 vCPUs (Intel Xeon), summing to 22 s.", "Its runs, timed or not, include those on the perfect crystal, and the semilocal search for the defect's structures."]}}